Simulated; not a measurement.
{"property": "core-level binding energies and their shifts (XPS)", "surface": "bare CoSi₂(111), ending in a Si–Co–Si trilayer", "species": "EtCOOH (propionic acid), adsorbed whole. 1 of its O is bonded to 1 Si of the surface.", "structure_from": "r²SCAN+rVV10 in our DFT code relaxed it, after a search with a learned potential. It's the lowest structure found in which the adsorbate stays whole, but the search also met a lower product of a reaction. In that functional it lies at -1.10 eV from the clean slab and the free adsorbate.", "series": ["Core levels after adsorption of the carboxylic acids, RCOOH, on bare CoSi₂(111), ending in a Si–Co–Si trilayer, changing the group R", "Core levels after adsorption of ethyl compounds, EtX, on bare CoSi₂(111), ending in a Si–Co–Si trilayer, changing the head group X", "Core levels after adsorption of EtCOOH on bare silicides and aluminides, changing the compound"], "slab": "The slab was cut from the bulk crystal, with 3 Si–Co–Si trilayers. The lowest is held at the bulk's places. Here its cell has 54 Si, 27 Co, 3 C, 2 O and 6 H in all, on 1.10 nm², which makes 0.91 of the added species per nm².", "definition": "A binding energy is the energy that takes one electron out of that atom's core shell, with the other electrons relaxed and the nuclei held, as in the main line of an X-ray photoelectron spectrum (XPS). It counts from the Fermi level. For a shift from a gas, the clean face's work function is added. A shift is this line less the other, so that a positive one is a higher binding energy. Its initial-state part is the change in the depth of the shell's Kohn–Sham level without a hole, and its final-state part is the rest, which is negative where the hole is better screened. Satellites, multiplets and vibrations are left out.", "method": "Plane-wave PAW DFT in VASP 6.6.1, in r²SCAN, RPBE and PBEsol, all on that one structure, with a cutoff of 450 eV, real-space projectors, Gaussian smearing of 0.15 eV, a shifted 3×3 mesh, and the Coulomb kernel cut off across the vacuum. The PAW files are Si_GW, Co, C, O and H. Each energy is the difference of two self-consistent total energies, with and without the hole (ΔSCF). The hole is spherical and has no spin, and the rest of the core is frozen. The runs have no spin. The electron goes to the Fermi level. Our own classical correction, for a charge and its mirror image with the calculated dipole, takes out the repulsion of the hole's periodic images. Charges are Bader's, from critic2, and count the hole's own. They're only a rough guide to a shift, since a hole makes its atom's basin swell, and the border between two atoms of one element moves easily. So a species' gain of Bader electrons overstates what the hole draws from the slab, most of all where its atom is bonded to the surface. A bond here is a distance within about 0.4 Å of the sum of two covalent radii.", "scale": "The calculation gives only differences, so each functional is made to match one measured line of each element, which no shift depends on: O 1s at 539.9 eV in H2O gas (as given by Ozaki et al., 2016); C 1s at 290.84 eV in CH4 gas (as given by Wang and Chong, 2025); Si 2p3/2 at 107.1 eV in SiH4 gas (our estimate from the 107.3 eV that Ozaki et al., 2016 give for Si 2p, which we take for the doublet's centre); Co 2p3/2 at 778.06 eV from the Fermi level in CoTe₂ (as given by Shelke et al., 2025).", "known_errors": "Our lab check was on faces of metals, clean and with atoms or small molecules. r²SCAN missed 19 measured shifts of the substrate's own top atoms by 0.07 eV on average, or 20% of their mean size (RPBE by 0.06 eV and PBEsol by 0.06 eV), and by 0.1 at most, and had the right sign in 15 of the 15 of 0.2 eV or more. It missed 34 binding energies by 0.20 eV on average, or 0.05% (RPBE by 0.26 eV and PBEsol by 0.27 eV), and by 0.7 at most. In a change of those from one species or surface to another it missed by 0.29 eV, or 23% of the changes' mean size. That met our own marks. It had no case like this one, with such a species on this sort of substrate, so these values' errors may be larger. The scale of Co is set in a metallic crystal, and carries over to other materials less well. On such scales r²SCAN's binding energies of gases were off from measurements by -0.1 to +0.1 eV for Sn, -1.2 to -0.3 eV for Ti, -1.1 to -0.3 eV for Cr, +0.3 to +0.4 eV for Fe and +0.2 to +0.9 eV for Co (at most 0.3%), and no other element was tested. A distance between such a line and another element's has that error too, and shifts between like compounds should be surer. On the molecules by which we chose the PAW files, r²SCAN's shifts differed on average from those of all-electron PySCF, whose whole core relaxes, by 0.03 eV for O (2%; 8 molecules; 0.05 eV in the final-state part alone), 0.05 eV for C (1%; 10 molecules; 0.03 eV in the final-state part alone), 0.18 eV for Si (7%; 6 molecules; 0.11 eV in the final-state part alone) and 0.04 eV for Co (5%; 2 molecules; 0.17 eV in the final-state part alone). In tests on Al, Cu or Ru, a line moved by 0.02 eV on average and 0.07 at most with the holes twice as far apart, at the same coverage (6 holes, in PBEsol); by 0.01 eV on average and 0.02 at most with a finer k-mesh (6 holes, in PBEsol); by 0.04 eV on average and 0.14 at most with a cutoff of 600 eV and exact projectors (6 holes, in r²SCAN). At the top of a tall species the holes' distance moved one by 0.11 eV. No thicker slab of a metal was tested. No shift of a surface species from a free molecule was checked against measurements, and such a one also has the error of the face's vacuum level. The lines are for this coverage, and include the field of the species in the other cells. In three PBEsol tests outside metals, a quarter of the coverage moved a line by 0.14 to 0.37 eV, or 14 to 27% of the species' change to the vacuum level. A line also depends on its structure: bonds 0.02 Å shorter moved one molecule's Hf 4f by 0.22 eV.", "substrate": {"about": "Its own lines are of a hole in a supercell of 81 atoms of the bulk crystal, at the slab's calculated lattice. The scales' crystals have lattices of their own, so even a pure metal's line can differ a little from the one that sets its scale.", "binding_energy_eV": {"Co 2p3/2": {"r²SCAN": 778.54, "RPBE": 778.61, "PBEsol": 778.59}, "Si 2p3/2": {"r²SCAN": 99.39, "RPBE": 99.5, "PBEsol": 99.58}}, "clean_face's_work_function_eV": {"r²SCAN": 5.29, "RPBE": 5.06, "PBEsol": 5.2}, "work_function_with_the_species_in_r²SCAN_eV": 4.0}, "lines": [{"line": "O 1s", "atom": "O1", "which_is": "O in EtCOOH, bonded to C, and to Si of the surface", "atoms_like_it_with_itself": 1, "bond_lengths_ang": {"C": [1.26], "surface Si": [1.81]}, "height_over_the_clean_face's_outermost_heavy_atom_ang": 1.7, "binding_energy_eV": {"r²SCAN": 533.14, "RPBE": 532.99, "PBEsol": 533.13}, "shifts": [{"from": "free EtCOOH's O bonded to C", "eV": {"r²SCAN": 0.38, "RPBE": 0.1, "PBEsol": 0.2}, "initial-state_part_in_r²SCAN_eV": 3.39, "final-state_part_in_r²SCAN_eV": -3.01}], "in_r²SCAN": {"bader_charge_without_and_with_the_hole_e": [-1.36, -0.83], "species'_gain_of_bader_electrons_with_the_hole": 0.59, "correction_for_the_hole's_images_already_included_eV": -0.01}}, {"line": "C 1s", "atom": "C2", "which_is": "C in EtCOOH, bonded to 2 O and C", "atoms_like_it_with_itself": 1, "bond_lengths_ang": {"O": [1.26, 1.29], "C": [1.49]}, "height_over_the_clean_face's_outermost_heavy_atom_ang": 2.7, "binding_energy_eV": {"r²SCAN": 287.64, "RPBE": 287.41, "PBEsol": 287.56}, "shifts": [{"from": "free EtCOOH's C bonded to 2 O and C", "eV": {"r²SCAN": -2.03, "RPBE": -2.21, "PBEsol": -2.11}, "initial-state_part_in_r²SCAN_eV": 2.68, "final-state_part_in_r²SCAN_eV": -4.71}], "in_r²SCAN": {"bader_charge_without_and_with_the_hole_e": [1.55, 0.33], "species'_gain_of_bader_electrons_with_the_hole": 1.05, "correction_for_the_hole's_images_already_included_eV": 0.0}}, {"line": "O 1s", "atom": "O3", "which_is": "O in EtCOOH, bonded to H and C", "atoms_like_it_with_itself": 1, "bond_lengths_ang": {"H": [1.03], "C": [1.29]}, "height_over_the_clean_face's_outermost_heavy_atom_ang": 2.6, "binding_energy_eV": {"r²SCAN": 533.44, "RPBE": 533.34, "PBEsol": 533.4}, "shifts": [{"from": "free EtCOOH's O bonded to H and C", "eV": {"r²SCAN": -1.27, "RPBE": -1.48, "PBEsol": -1.41}, "initial-state_part_in_r²SCAN_eV": 2.02, "final-state_part_in_r²SCAN_eV": -3.29}], "in_r²SCAN": {"bader_charge_without_and_with_the_hole_e": [-1.24, -0.79], "species'_gain_of_bader_electrons_with_the_hole": 0.75, "correction_for_the_hole's_images_already_included_eV": -0.01}}, {"line": "C 1s", "atom": "C4", "which_is": "C in EtCOOH, bonded to 2 H and 2 C", "atoms_like_it_with_itself": 1, "bond_lengths_ang": {"H": [1.1, 1.1], "C": [1.49, 1.52]}, "height_over_the_clean_face's_outermost_heavy_atom_ang": 4.1, "doubt": "With a hole in every cell the work function is under 2 eV, so the species probably draws too many electrons. In one such test, putting the holes twice as far apart cut those by 30%, and the line by 0.11 eV. The hole draws much of an electron from the slab, although it lies over 4 Å above the surface. That state may be weak in a spectrum, whose main line would then lie higher.", "binding_energy_eV": {"r²SCAN": 286.13, "RPBE": 286.11, "PBEsol": 286.1}, "shifts": [{"from": "free EtCOOH's C bonded to 2 H and 2 C", "eV": {"r²SCAN": -0.01, "RPBE": -0.18, "PBEsol": -0.16}, "initial-state_part_in_r²SCAN_eV": 1.77, "final-state_part_in_r²SCAN_eV": -1.78}], "in_r²SCAN": {"bader_charge_without_and_with_the_hole_e": [0.11, -1.06], "species'_gain_of_bader_electrons_with_the_hole": 0.57, "correction_for_the_hole's_images_already_included_eV": -0.2}}, {"line": "C 1s", "atom": "C5", "which_is": "C in EtCOOH, bonded to 3 H and C", "atoms_like_it_with_itself": 1, "bond_lengths_ang": {"H": [1.09, 1.09, 1.09], "C": [1.52]}, "height_over_the_clean_face's_outermost_heavy_atom_ang": 4.1, "doubt": "With a hole in every cell the work function is under 2 eV, so the species probably draws too many electrons. In one such test, putting the holes twice as far apart cut those by 30%, and the line by 0.11 eV. The hole draws much of an electron from the slab, although it lies over 4 Å above the surface. That state may be weak in a spectrum, whose main line would then lie higher.", "binding_energy_eV": {"r²SCAN": 285.68, "RPBE": 285.76, "PBEsol": 285.7}, "shifts": [{"from": "free EtCOOH's C bonded to 3 H and C", "eV": {"r²SCAN": 0.03, "RPBE": -0.06, "PBEsol": -0.04}, "initial-state_part_in_r²SCAN_eV": 1.46, "final-state_part_in_r²SCAN_eV": -1.43}], "in_r²SCAN": {"bader_charge_without_and_with_the_hole_e": [0.04, -1.11], "species'_gain_of_bader_electrons_with_the_hole": 0.41, "correction_for_the_hole's_images_already_included_eV": -0.27}}, {"line": "Si 2p3/2", "atom": "Si6", "which_is": "surface Si bonded to 3 Co and 3 Si, and to O of the species", "atoms_like_it_with_itself": 1, "bond_lengths_ang": {"Co": [2.26, 2.28, 2.29], "Si": [2.56, 2.58, 2.58], "species O": [1.81]}, "height_over_the_clean_face's_outermost_heavy_atom_ang": -0.1, "binding_energy_eV": {"r²SCAN": 99.73, "RPBE": 99.8, "PBEsol": 99.88}, "shifts": [{"from": "the substrate's own line", "eV": {"r²SCAN": 0.34, "RPBE": 0.3, "PBEsol": 0.3}, "initial-state_part_in_r²SCAN_eV": 0.33, "final-state_part_in_r²SCAN_eV": 0.01}], "in_r²SCAN": {"bader_charge_without_and_with_the_hole_e": [0.95, 0.13], "correction_for_the_hole's_images_already_included_eV": 0.0}}], "agreement_of_the_functionals": {"shifts_whose_sign_they_agree_on": 3, "shifts_whose_sign_they_disagree_on": 0, "other_shifts_within_0.1_eV_of_zero_in_one_or_more": 3, "their_mean_span": "0.16 eV, or 24% of the shifts' mean size"}, "clean_face's_top_atoms'_binding_energies_in_r²SCAN_eV": ["Si bonded to 3 Co and 3 Si, 0.0 Å deep: 98.54", "Si bonded to 4 Co and 3 Si, 1.4 Å deep: 99.23", "Si bonded to 4 Co, 2.9 Å deep: 99.33"], "structure": {"about": "In Å, with z along the outward normal. The atoms with lines are numbered, and the rest of the species and the slab's nearest atoms follow.", "cell_ang": [[11.259, 0.0, 0.0], [-5.629, 9.75, 0.0], [0.0, 0.0, 23.0]], "atoms": ["O1 0.00 0.00 0.00", "C2 0.02 -0.77 1.00", "O3 0.01 -2.05 0.92", "C4 0.04 -0.18 2.37", "C5 0.05 1.34 2.38", "Si6 -0.01 -0.34 -1.78", "H 0.07 1.70 3.41", "H 0.93 1.73 1.86", "H -0.83 1.74 1.88", "H 0.91 -0.61 2.87", "H -0.83 -0.59 2.89", "H 0.00 -2.36 -0.06", "Co -0.01 -2.52 -2.36", "Co -1.90 0.74 -2.48", "Co 1.88 0.74 -2.48", "Si -0.01 1.83 -3.13", "Si 1.88 -1.46 -3.14", "Si -1.90 -1.46 -3.14", "Si 1.85 -3.60 -1.70", "Si -1.88 -3.60 -1.69"]}, "run_times": ["the ground state of a slab in VASP, in PBEsol and then RPBE and then r²SCAN (92 atoms): 1,613 s on 16 vCPUs (Intel Xeon).", "a core hole of a slab in VASP, in PBEsol and then RPBE and then r²SCAN, 6 runs (92 atoms): 1,268 to 3,883 s each on 16 vCPUs (AMD EPYC)."]}